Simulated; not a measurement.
{"formula": "RbGaZrBr6", "space_group": "P-31c", "property": "refractive index and optical absorption", "method": {"name": "r²SCAN+rVV10 by independent particles, moved to HSE06's gap, without excitons, local fields, phonons or spin–orbit coupling", "program": "dft", "known_error": "In our tests on 54 crystals with direct gaps over 1.2 eV, it missed the refractive index measured below the gap by 3% on average, while Abbe numbers were about a quarter too high, and absorption near the edge was often only half the measured."}, "notes": ["The onsets share the error of HSE06's gap. In our tests on 31 oxides and halides of Zn, Cd, Ga, In, Ge, Sn or Sb, HSE06's gap was nearly always narrower than the measured one, by 0.55 eV on average.", "Coordinates of k are in the reciprocal axes of the conventional cell.", "The remaining notes are on the crystal's structure and ground state.", "The gap of a halide in r²SCAN+rVV10 is typically 25 to 35% too narrow, by our tests."], "caution": "Some of these results are doubtful; see the notes after them.", "structure": {"cell": {"a": 7.534, "c": 13.378}, "sites": [["Rb", "2b", 0, 0, 0], ["Ga", "2c", "1/3", "2/3", 0.25], ["Zr", "2d", "2/3", "1/3", 0.25], ["Br", "12i", 0.039, 0.3915, 0.6359]], "relaxed_in": "r²SCAN+rVV10", "starting_structure": "a calculated one from the Alexandria database"}, "values": {"refractive_index_at_long_wavelengths": 2.0, "electronic_permittivity": 4.0, "refractive_index_at_589_nm": 2.18, "refractive_index_at_589_nm_by_polarisation": {"across c": 2.27, "along c": 1.97}, "birefringence_at_long_wavelengths": 0.161, "birefringence_at_589_nm": 0.308, "abbe_number": 4.7, "onset_of_direct_absorption_at_1_per_μm_eV": 2.94, "onset_above_band_gap_eV": 0.02, "onset_of_direct_absorption_at_10_per_μm_eV": 2.94, "direct_absorption_at_589_nm_per_μm": 0, "efficiency_of_an_ideal_solar_cell_0.5_μm_thick_by_direct_absorption_percent": 3.9}, "ground_state": {"method": "r²SCAN+rVV10", "program": "dft", "energy_above_hull_meV_per_atom": 70, "magnetic_order": "none"}, "notes_on_the_results": {"notes": ["Every transition is moved up by 0.57 eV, which makes the least direct gap 2.94 eV, as in HSE06. That is also its band gap, to within 0.02 eV.", "The transition across r²SCAN+rVV10's least direct gap, at a point near k = (0.42, −0.21, 0.16), is weak: its Kane energy 2|p|²/m is 1.00 eV, as a mean over polarisations (1.5 across c and 0.00 along c). That is summed over the 2 transitions within about 0.03 eV of the lowest. The first transition at that point whose mean Kane energy is 1 eV or more lies 1.82 eV higher. But absorption is strong just above that gap, so the transition across the least direct gap doesn't describe the edge.", "Some polarisation reaches 1 per μm at 2.94 eV, but from 3.42 to 4.04 eV none does, and only at 4.06 eV do they all. By axis, it is first reached at 2.94 eV across c and 4.04 eV along c. In between, the strongest absorption falls back to 0.00 per μm, at 3.71 eV.", "Up to 10 eV, the mean ε₂, smoothed by 0.1 eV, has peaks of 8.1 at 3.0 eV, 4.0 at 4.8 eV, 4.2 at 5.9 eV and 5.5 at 7.4 eV.", "Sunlight (AM1.5G) offers 2.3 mA/cm² above the band gap of 2.92 eV, of which a film 500 nm thick on a mirror, with no reflection at its front, absorbs 1.6. With only the radiative loss of a perfect absorber with that gap, a film's efficiency would be 3.9%.", "Spin–orbit coupling, which is left out, narrows the band gap by 0.08 eV, and may move the onsets by as much.", "A weaker band lies below the main absorption, and the onset at 1 per μm may be either's."]}, "run_times": {"this_property": ["HSE06 single point with band energies (18 atoms, 18 k-points, bands at 5 k-points): 40 s on 32 vCPUs (Intel Xeon).", "r²SCAN+rVV10 single point with independent-particle optics (18 atoms, 48 k-points, 197 bands, k·p interpolation between the k-points): 2.4 min on 4 vCPUs (Intel Xeon).", "r²SCAN+rVV10 single point with independent-particle optics (18 atoms, 48 k-points, 1 k-point for the optics, 48 empty bands): 76 s on 4 vCPUs (Intel Xeon).", "Together these used 36 vCPU-minutes."]}}